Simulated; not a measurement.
{"formula": "In3IBrCl", "space_group": "P2_1/m", "property": "orbital make-up of the electronic states", "method": {"name": "r²SCAN+rVV10, with Löwdin's projections of the states", "program": "our DFT code", "known_error": "In our tests on 61 crystals, our DFT code and VASP agreed within 0.05 eV on a centre and 1 point on a share nine times in ten, but another choice of orbitals often changes a share by 10 to 60% of itself, and typically moves a centre by 0.1 eV, or by 0.3 for an early metal's d and 0.7 for a metal's p."}, "notes": ["Our DFT code projects the states on free atoms' orbitals, made orthogonal by Löwdin's method, and our own script averages over energy, so counts and shares are approximate.", "A shell's centre is the mean energy of the middle 80% of its filled states, over all its element's atoms, and its marks are the means around their 10% and 90% points. Its count includes its share of the bonds, so a formally empty shell has one too.", "Energies are from the valence-band top, and states are counted down to −17 eV. A shell may have gaps between its marks, so its centre is a mean and needn't be a level. Weight in a distant band can pull a mark far out, and the centre too.", "The shares of the highest filled and the lowest empty state are means over any states that are degenerate with them. Those within 0.3 eV can differ, since a flatter band nearby can outweigh that state.", "The rest of the states lies in shells that aren't named, such as most elements' outer s, or in no orbital, as between the atoms.", "These states are calculated without spin–orbit coupling, which would split Br 4p, I 5p and In 5p.", "The remaining notes are on the crystal's structure and ground state.", "The gap of a halide in r²SCAN+rVV10 is typically 25 to 35% too narrow, by our tests."], "values": {"filled_shells": {"In 5s": {"electrons_per_atom": 1.8, "centre_eV": -3.21, "lower_mark_eV": -5.9, "upper_mark_eV": -0.6}, "In 5p": {"electrons_per_atom": 1.0, "centre_eV": null, "lower_mark_eV": null, "upper_mark_eV": -1.4}, "I 5p": {"electrons_per_atom": 5.2, "centre_eV": -2.44, "lower_mark_eV": -4.4, "upper_mark_eV": -1.0}, "Br 4p": {"electrons_per_atom": 5.3, "centre_eV": -3.15, "lower_mark_eV": -5.0, "upper_mark_eV": -1.6}, "Cl 3p": {"electrons_per_atom": 5.4, "centre_eV": -3.81, "lower_mark_eV": -5.6, "upper_mark_eV": -2.0}}, "shares_within_0.3_eV_of_the_valence_band_top_percent": {"In 5s": 58, "I 5p": 17, "Br 4p": 11, "Cl 3p": 8, "In 5p": 4, "the rest": 2}, "shares_within_0.3_eV_of_the_conduction_band_bottom_percent": {"In 5p": 75, "In 5s": 7, "I 5p": 3, "Br 4p": 1, "Cl 3p": 1, "the rest": 12}, "shares_of_the_highest_filled_state_percent": {"In 5s": 59, "I 5p": 17, "Br 4p": 15, "Cl 3p": 7, "In 5p": 1, "the rest": 2}, "shares_of_the_lowest_empty_state_percent": {"In 5p": 79, "In 5s": 6, "I 5p": 2, "the rest": 12}}, "structure": {"cell": {"a": 8.81, "b": 4.518, "c": 10.181, "beta": 106.57}, "sites": [["In", "2e", 0.0186, 0.25, 0.2168], ["In", "2e", 0.462, 0.25, 0.1054], ["In", "2e", 0.7453, 0.25, 0.5391], ["I", "2e", 0.2435, 0.25, 0.7171], ["Br", "2e", 0.8068, 0.25, 0.927], ["Cl", "2e", 0.4289, 0.25, 0.3679]], "relaxed_in": "r²SCAN+rVV10", "starting_structure": "a calculated one from the Alexandria database"}, "ground_state": {"method": "r²SCAN+rVV10", "program": "our DFT code", "energy_above_hull_meV_per_atom": 14, "magnetic_order": "none"}, "notes_on_the_results": {"notes": ["Part of In 5p lies far down, among the s bands, which pull its lower mark down to −14.4 eV, and can pull its centre too, which comes out at −4.52 eV, so neither is given as a value."]}, "run_times": {"this_property": ["Our DFT code, r²SCAN+rVV10 single point with density of states (12 atoms, 54 k-points, 504-point k-mesh for the density of states): 59 s on 16 vCPUs (Intel Xeon)."]}}